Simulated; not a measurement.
{"material": "amorphous Hf₈₂Lu₁₈ oxide", "nominal_atomic_percent": {"Hf": 28.18, "Lu": 6.19, "O": 65.64}, "how_its_cells_were_made": "The learned potential PET-MAD-S 1.6 cooled 6 melts of about 99 atoms (starting temperature 4100 to 4500 K) at 90 to 99 K/ps, with its pressure corrected to DFT's, to 45% of their starting temperature, and then to 300 K in a few ps. VASP, in r²SCAN+rVV10 without spin, then relaxed each glass's atoms and volume at 0 K. Springs kept the hot anions from pairing. So fast a quench leaves more disorder than a real glass has, and the composition may really crystallise or unmix.", "cell": "Number 5 of 6. One cell's values scatter about the glass's.", "atoms_in_the_cell": {"Hf": 28, "Lu": 6, "O": 65}, "structure": {"method": "A learned potential's quench, last relaxed in r²SCAN+rVV10 by our DFT code.", "cubic_cell_side_angstrom": 10.719, "positions_angstrom": {"Hf": [[3.6, 8.72, 7.03], [8.69, 4.02, 7.93], [1.7, 7.06, 1.62], [7.47, 0.79, 7.89], [7.36, 5.29, 5.06], [6.21, 10.18, 4.69], [6.19, 0.56, 1.59], [0.89, 0.02, 10.71], [8.25, 8.12, 3.15], [6.14, 3.43, 9.93], [9.35, 2.44, 0.03], [5.83, 8.66, 9.79], [2.12, 6.09, 6.57], [3.62, 5.54, 9.8], [8.86, 9.23, 9.95], [8.11, 3.11, 2.76], [8.59, 7.93, 6.7], [0.65, 7.13, 9.34], [1.31, 3.4, 8.77], [4.61, 3.03, 6.92], [4.62, 7.22, 4.08], [5.99, 6.08, 7.73], [2.15, 0.99, 5.07], [10.06, 2.48, 5.47], [3.29, 9.94, 1.97], [0.97, 8.75, 4.59], [9.45, 0.16, 2.56], [5.07, 3.81, 2.26]], "Lu": [[1.53, 2.98, 1.45], [0.48, 9.98, 7.6], [8.59, 5.92, 0.11], [2.59, 4.16, 4.22], [3.87, 0.83, 9.54], [10.32, 5.47, 3.37]], "O": [[5.57, 1.91, 8.42], [2.22, 9.97, 6.17], [9.65, 0.51, 9.98], [8.25, 5.79, 6.93], [2.51, 7.06, 10.46], [2.93, 2.47, 8.1], [7.09, 10.36, 9.65], [7.41, 10.19, 2.93], [4.79, 4.41, 8.55], [9.24, 9.33, 1.25], [6.36, 0.62, 6.25], [0.21, 9.09, 9.65], [1.08, 2.55, 4.27], [9.94, 9.48, 3.87], [2.72, 0.8, 0.74], [9.8, 4.25, 9.61], [6.23, 2.18, 2.85], [2.69, 7.5, 5.21], [6.41, 4.07, 6.53], [8.16, 1.39, 1.37], [5.85, 6.46, 5.62], [3.42, 7.93, 2.51], [9.93, 3.6, 1.81], [2.03, 10.34, 3.62], [0.03, 6.58, 0.45], [1.91, 0.15, 8.97], [8.56, 2.2, 6.84], [4.78, 8.97, 5.37], [6.75, 4.56, 3.31], [8.72, 6.81, 4.71], [7.25, 5.04, 9.13], [3.36, 2.93, 2.59], [4.28, 5.31, 3.45], [3.99, 6.77, 7.51], [7.49, 7.88, 10.66], [0.63, 2.24, 10.22], [9.02, 4.07, 4.5], [0.57, 7.4, 3.24], [2.39, 4.03, 10.44], [0.2, 1.12, 1.67], [4.9, 4.67, 0.46], [3.77, 2.06, 5.36], [0.41, 0.93, 6.17], [8.7, 6.43, 2.19], [8.86, 9.87, 7.74], [7.68, 9.0, 5.26], [3.36, 4.56, 6.2], [7.56, 3.83, 0.76], [1.56, 9.16, 1.18], [4.91, 9.86, 0.55], [5.31, 1.97, 0.38], [0.96, 5.34, 5.15], [8.98, 1.6, 3.96], [1.63, 5.44, 8.47], [7.91, 2.45, 9.22], [1.57, 5.09, 2.37], [9.41, 7.3, 8.82], [6.27, 7.82, 3.22], [10.64, 3.62, 7.19], [1.78, 7.97, 7.79], [6.77, 7.95, 7.9], [5.21, 6.8, 9.68], [4.86, 10.68, 3.08], [4.49, 9.69, 8.51], [10.55, 8.35, 6.19]]}}, "density": {"method": "The volume that VASP's r²SCAN+rVV10 gave after the learned potential's quench.", "known_error": "It was 4% from the measured density (root mean square) in 45 oxide glasses and dense films.", "g_per_cm3": 9.56}, "thermal_conductivity": {"method": "Calculated by the harmonic theory of Allen and Feldman, in r²SCAN+rVV10 without spin, by our plane-wave PAW DFT code. That relaxed the cell's atoms again at its volume, to 0.003 eV/Å, and found its force constants by perturbation theory, at 500 eV and Γ. They were interpolated to 4×4×4 wavevectors, with the long-ranged forces of the Born charges. A mode's diffusivity sums its couplings to the others by the heat flux, and we gave that sum's delta function a Gaussian's standard deviation of 1.1 meV, which is four spacings of the lower half of the modes. The modes have Bose–Einstein statistics, and the structure is frozen at every temperature. Anharmonicity, the long free paths of sound waves, any electrons' heat and a film's interfaces are left out.", "known_error": "It usually reads low, and it failed its check on films. For about 55 bulk oxide glasses at room temperature, it gave a median 0.8 of the measured value, and 0.65 to 1.1 for eight in ten. About a quarter of those were measured as diffusivities, which we multiplied by our own heat capacities. For 19 oxide and nitride films the median was 0.8 too, but that range was 0.5 to 1.6, and it predicted the changes between one laboratory's films no better than assuming none. In–Zn and In–Ga–Zn oxides read 0.45 to 0.75, and no oxide of Hf or Zr could be checked. Other temperatures are nearly unchecked, and the cold values can be much lower still, as Si₃N₄'s was at 100 K.", "at_300_k_w_per_m_k": 0.848, "along_x_y_and_z_at_300_k_w_per_m_k": [0.903, 0.799, 0.841], "by_temperature_w_per_m_k": {"100 K": 0.418, "150 K": 0.576, "200 K": 0.697, "250 K": 0.785, "300 K": 0.848, "400 K": 0.926, "500 K": 0.969, "600 K": 0.995}}, "dielectric_response": {"method": "Perturbation theory in r²SCAN+rVV10 by our DFT code, on a shifted 2×2×2 mesh, with the ions' part from the harmonic modes at Γ. One soft mode can dominate that part in a cell.", "known_error": "These weren't themselves checked against measurements. In 356 oxide cells both constants were a median 2% above those of a method in VASP, whose static constant erred by about 25% against measured oxides. That one was 1.6 to 1.8 times too high for five of nine films with much La or Zr, and only 0.4 to 0.6 of the four highest measured constants, those of Nb₂O₅, SrTa₂O₆, LaLuO₃ and a bismuth borate.", "electronic_dielectric_constant": 4.33, "static_dielectric_constant": 19.7, "mean_born_charges_e": {"Hf": 5.01, "Lu": 3.83, "O": -2.51}}, "run_times": ["r²SCAN+rVV10 relaxation, perturbation theory with a field and Allen–Feldman sums in our DFT code (99 atoms): 842 s on 16 vCPUs (AMD EPYC)."]}